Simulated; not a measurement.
{"formula": "Tl3CdBr6", "space_group": "P2_1/c", "property": "relaxed structure and formation energy", "method": {"name": "r²SCAN+rVV10", "program": "our DFT code"}, "notes": ["A learned potential took the relaxation's first steps, and DFT finished it. No distortion of lower symmetry was looked for, except any that an order of spins or orbitals brings, so the crystal may be unstable against one.", "The values with spin–orbit coupling rest on a further run, with no atom moved. All the others leave it out. In our tests on six compounds, our DFT code and VASP differed by 0.01 eV per atom on average in the coupling's effect on the formation energy.", "The hull is built from a list of measured and predicted phases of these elements, in the same method. Most of those were relaxed by a learned potential and then loosely by DFT, which in a few left the potential's cell as it was.", "Without spin–orbit coupling, which lowers free atoms of Tl, Pb, Bi and Po, the cohesive energy is too high.", "The states at the Fermi level are averaged over about 0.1 eV.", "A label such as Tl1 counts that element's sites, in the structure's order.", "The formation energy is relative to hcp Tl, hcp Cd and solid Br₂.", "Our list of phases has no other structure of this formula, so none was compared."], "caution": "Some of these results are doubtful; see the notes after them.", "values": {"formation_energy_eV_per_atom": -0.871, "energy_above_hull_meV_per_atom": 59, "cohesive_energy_eV_per_atom": 2.6, "band_gap_eV": 0.0, "states_at_fermi_level_per_eV_per_atom": 0.36, "unenhanced_sommerfeld_coefficient_mJ_per_K2_per_mol_of_atoms": 0.86, "density_g_per_cm3": 6.29, "volume_Å3_per_atom": 31.79, "magnetic_order": "none", "formation_energy_with_spin_orbit_eV_per_atom": -0.822, "band_gap_with_spin_orbit_eV": 0.0, "states_at_fermi_level_with_spin_orbit_per_eV_per_atom": 0.36, "dimensions_of_bonding": 3, "is_polar": false, "nearest_neighbours_Å": {"Cd–Br": 2.74, "Tl–Br": 2.94}, "neighbours": {"Tl1": "6 Br (2 at 2.94, 2 at 2.95 and 2 at 2.97 Å) [TlBr₆ octahedron, angles 84 to 96°]", "Tl2": "8 Br at 3.29 to 3.67 Å [1 more Br at 4.14 Å]", "Cd": "6 Br (2 at 2.74, 2 at 2.77 and 2 at 2.78 Å) [CdBr₆ octahedron, angles 86 to 94°]", "Br1": "1 Cd at 2.77 Å and 4 Tl at 2.97 to 3.66 Å", "Br2": "1 Cd at 2.78 Å and 4 Tl (1 at 2.95 and 3 at 3.36 to 3.67 Å)", "Br3": "1 Cd at 2.74 Å and 3 Tl (1 at 2.94, 1 at 3.29 and 1 at 3.30 Å)"}, "lowest_mixture_of_other_formulas": [{"formula": "Tl2Br3", "space_group": "C2/c", "share_of_atoms": 0.5, "formation_energy_eV_per_atom": -0.826, "structure_is_from": "the Materials Project"}, {"formula": "TlCdBr3", "space_group": "Pnma", "share_of_atoms": 0.5, "formation_energy_eV_per_atom": -1.033, "structure_is_from": "the Materials Project"}], "energy_above_that_mixture_meV_per_atom": 59}, "structure": {"cell": {"a": 7.173, "b": 8.124, "c": 13.021, "beta": 123.07}, "sites": [["Tl", "2a", 0, 0, 0], ["Tl", "4e", 0.2039, 0.0998, 0.7509], ["Cd", "2d", 0.5, 0, 0.5], ["Br", "4e", 0.1301, 0.1746, 0.4535], ["Br", "4e", 0.2893, 0.6969, 0.4518], ["Br", "4e", 0.3671, 0.0174, 0.259]], "relaxed_in": "r²SCAN+rVV10", "before_relaxation": {"source": "a calculated one from the Alexandria database", "space_group": "P2_1/c", "cell": {"a": 7.595, "b": 8.164, "c": 13.44, "beta": 124.18}, "sites": [["Tl", "2a", 0, 0, 0], ["Tl", "4e", 0.2179, 0.0869, 0.7491], ["Cd", "2d", 0.5, 0, 0.5], ["Br", "4e", 0.149, 0.1837, 0.4524], ["Br", "4e", 0.269, 0.7052, 0.4495], ["Br", "4e", 0.3637, 0.0201, 0.2596]]}}, "notes_on_the_results": {"notes": ["Through its 6 Br, Tl1 shares faces with 2 Tl, edges with 4 Tl, and corners with 2 Tl (Tl–Br–Tl 127°) and 6 Cd. Through its 8 Br, Tl2 shares faces with 1 Tl and 1 Cd, edges with 6 Tl and 2 Cd, and corners with 7 Tl and 1 Cd. Through its 6 Br, Cd shares faces with 2 Tl, edges with 4 Tl, and corners with 8 Tl.", "No lower state came from starting with parallel or opposed spins.", "In our runs, under 1% of the halogen-rich crystals that began from a measured structure were metals without moments. So the real crystal may distort, split its valences or take moments, and have a gap, though HSE06 seldom opened one in such a metal's own structure."], "on_the_method": {"known_error": "On compounds with a large volume per atom in our tests, it missed measured formation enthalpies by 0.06 eV per atom and volumes by 1.7% on average. Its competing phases and elements may have used any of our builds. Put on one zero, their energies agreed within 0.13 meV per atom in nine of ten, but about one magnetic run in fifty ended in another state."}}, "run_times": {"relaxation_and_ground_state": ["The learned potential PET-MAD, first guess at the structure, which DFT may not use (20 atoms): 14 s on 4 vCPUs (AMD EPYC).", "Our DFT code, r²SCAN+rVV10 single point, 11 runs: from 8 s (20 atoms, 18 k-points, spin-polarised) to 40 s (20 atoms, 36 k-points, spin-polarised, light settings) on 16 vCPUs, summing to 2.8 min.", "Our DFT code, r²SCAN+rVV10 relaxation, 2 runs (20 atoms): 25 s (60 k-points, 8 steps) and 25 s (140 k-points, 2 steps) on 16 vCPUs.", "Our DFT code, r²SCAN+rVV10 single point with band energies (20 atoms, 72 k-points, bands at 136 k-points): 52 s on 16 vCPUs (Intel Xeon).", "Our DFT code, r²SCAN+rVV10 single point with density of states (20 atoms, 36 k-points, 288-point k-mesh for the density of states): 20 s on 16 vCPUs (Intel Xeon).", "Our DFT code, r²SCAN+rVV10+SOC single point with density of states (20 atoms, 36 k-points, 288-point k-mesh for the density of states): 2.1 min on 16 vCPUs (Intel Xeon).", "Together these used 1.9 vCPU-hours."]}}